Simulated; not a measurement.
{"formula": "Mo5B2P", "space_group": "I4/mcm", "property": "surface energy and work function", "of": {"face": "(1 1 0)", "terminations": ["Mo2P2, with 2 Mo at 0.71 Å beneath it as cut", "2 Mo, with B at 0.41 Å beneath it as cut"]}, "method": {"name": "r²SCAN on a slab", "program": "dft", "known_error": "In our r²SCAN tests, work functions were 0.2 eV too low on average and up to 0.7 (37 faces of 16 crystals), and five elements' mean surface energies within 21% of measurement; compounds' are untested."}, "notes": ["The surface stress is rough: in our test on one face of a metal, it went from 0.8 to 1.9 N/m with the mesh and the thickness.", "The cut breaks 38.4 Mo–Mo (2.71 to 3.15 Å), 17.1 Mo–B (2.39 Å) and 17.1 Mo–P (2.54 Å) bonds per nm², for the two new faces together.", "The slab's two sides differ, so its energy and stress are their means, and any pair of numbers is in the order of the terminations.", "The slab is bare and stoichiometric. A learned potential (PET-OMat) chose its cut and starting positions, from which r²SCAN relaxed it, with its middle held. A reconstruction may have been missed, and no other thickness was tried."], "values": {"mean_surface_energy_J_per_m2": 2.84, "work_function_eV": [3.94, 3.92], "mean_tensile_surface_stress_averaged_over_directions_N_per_m": 4.5, "outer_atoms_move_out_from_slab_middle_A": [{"Mo": -0.1, "P": 0.04}, {"Mo": -0.37}]}, "structure": {"cell": {"a": 5.972, "c": 11.091}, "sites": [["Mo", "4c", 0, 0, 0], ["Mo", "16l", 0.1664, 0.6664, 0.14], ["B", "8h", 0.3818, 0.8818, 0], ["P", "4a", 0, 0, 0.25]], "relaxed_in": "r²SCAN", "starting_structure": "a calculated one from the Materials Cloud three-dimensional crystals database, as copied in the data set Massive Atomic Diversity", "slab": {"atoms": 48, "thickness_A": 12.7, "surface_cell": {"a": 6.97, "b": 6.97, "gamma": 105.4}}}, "ground_state": {"method": "r²SCAN", "program": "dft", "energy_above_hull_meV_per_atom": 0, "magnetic_order": "none"}, "notes_on_the_results": {"notes": ["Another cut of this face gives 2.86 J/m², as the mean of its two sides."]}, "run_times": {"this_property": ["The learned potential PET-OMat, first guess at the structure, which DFT may not use (16 atoms): 7 s on 4 vCPUs (AMD EPYC).", "The learned potential PET-OMat, screening and relaxations of candidate slabs, 3 runs (at most 112 atoms): from 75 s (1 face) to 1.7 min (13 faces) on 16 vCPUs, summing to 4.2 min.", "r²SCAN relaxation in a fixed cell, 7 runs (cell with vacuum): from 24 s (32 atoms, 49 k-points, 5 steps) to 4.2 min (96 atoms, 18 k-points, 7 steps) on 16 vCPUs (AMD EPYC), summing to 12 min.", "r²SCAN single point, 14 runs: from 16 s (16 atoms, 1,024 k-points) to 3.4 min (96 atoms, 32 k-points, cell with vacuum) on 16 vCPUs (AMD EPYC), summing to 16 min.", "Together these used 8.6 vCPU-hours.", "These runs were for 7 cuts of its faces together."]}}